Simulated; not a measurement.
{"material": "amorphous Ta₀.₈La₀.₂O₂.₃ on InAs", "family": "amorphous insulators on silicon, germanium and other cubic channels", "design": {"channel": "InAs", "host": "Ta", "guest": "La", "share": 0.2, "nitrogen": 0}, "what": "one periodic stack of amorphous Ta₀.₈La₀.₂O₂.₃ and InAs(001), with two interfaces", "formula": "In48La9Ta35As40O113", "method": "A stack is periodic, with two abrupt interfaces on InAs(001), and has no native oxide, interlayer, hydrogen or fixed charge. Both of the channel's faces end in In. The insulator has just enough extra anions to take the electrons of the faces' cut bonds. The insulator was melted and quenched between the faces by the learned potential PET-MAD, with every mass set to 25 u, under restraints that keep the channel whole, its back bonds free of anions, the anions apart and the film unpolarised. Then r²SCAN relaxed it for up to about eight steps at one k-point, with the channel's inner planes held, and lined up the two sides by the potentials at their atoms. The insulator's edges are medians over 6 cells of the glass alone, which PET-MAD quenched and r²SCAN relaxed. They are from PBE0 with 1/ε∞ of exact exchange, in one snapshot of PET-MAD's zero-point and 300 K vibrations. The channel's edges are HSE06's at r²SCAN's lattice, with the valence edge raised as spin–orbit coupling raises r²SCAN's. The code is our DFT code, but for the channel's lattice and spin–orbit shift and the glass's ε∞, which are VASP's.", "check_against_measurements": {"summary": "This method failed its check, against internal photoemission from one group on 12 channels and photoemission from seven groups on silicon. Between channels, a change in the insulator's conduction edge over the channel's valence edge was 0.68 eV off (root mean square), where 0.5 was allowed and predicting no change gives 0.70. A change of insulator was 0.69 eV off for electrons, against 0.64, and 0.87 for holes, against 0.92. Without silica, both were about twice as far off as predicting no change. Against internal photoemission, the conduction edges of insulators other than silica lay 0.5 eV too low on silicon, on average, and 0.5 eV too high on germanium. Barriers for holes were 0.7 eV too high on average, and Al₂O₃'s and HfO₂'s on silicon 0.9 to 2.3 eV too high. Nine of the alloy channels weren't compared, SiGe among them. The channel's gap, which the barrier for electrons subtracts, is unchecked, as are the density, the permittivity and the bonds.", "properties": {}}, "caveats": ["The potential feels no long-range field, and it sets where the ions near the interface end up, and so the interface's dipole. Melting eight pairs again in r²SCAN moved their mean barriers by up to 0.7 eV, and the standard errors leave that out.", "A stack has a gap if r²SCAN gives it over 0.3 eV at its one k-point. The others are averaged in, and the mean is unsound if they are the majority.", "By our own rule, a cell is partly crystallised if its cations' strongest Bragg peak is over half a perfect crystal's. Glassy ones have 0.15 to 0.4 of it, and some lie between.", "The hybrid's gaps of these glasses can miss those of real films by about 2 eV either way. Silica's is 9.9 eV against a measured 8.9 (Afanas'ev and Stesmans, 2000)."], "this_stack": {"electron_barrier_ev": 3.16, "hole_barrier_ev": 2.293, "r2scan_gap_at_one_k_point_ev": 1.254}, "mean_of_all_stacks": {"electron_barrier_ev": 2.862, "hole_barrier_ev": 2.591, "percent_with_a_gap": 100.0}, "partly_crystallised": false, "strongest_bragg_peak_of_the_cations": 0.225, "mean_atom_of_the_channel_faces": {"bonds_to_insulator_anions": 2.375, "bonds_to_insulator_cations": 0.062, "bonds_along_the_face": 0.0, "share_with_under_four_bonds": 0.0}, "largest_force_left_ev_angstrom": 0.099, "quench_ps": 13.8, "structure_from_learned_potential": {"lattice_angstrom": [[12.219, 0.0, 0.0], [0.0, 12.219, 0.0], [0.0, 0.0, 33.724]], "sites_fractional": [["In", 0.9977, 0.989, 0.455], ["In", 0.2104, 0.3591, 0.4695], ["In", 0.9968, 0.5329, 0.4639], ["In", 0.2192, 0.7418, 0.446], ["In", 0.4797, 0.0247, 0.4571], ["In", 0.7686, 0.2814, 0.4516], ["In", 0.4816, 0.4821, 0.4497], ["In", 0.7578, 0.7904, 0.447], ["As", 0.1023, 0.4026, 0.4073], ["As", 0.3533, 0.1502, 0.4144], ["As", 0.1193, 0.8828, 0.4027], ["As", 0.3793, 0.6356, 0.4084], ["As", 0.6175, 0.3672, 0.4048], ["As", 0.8855, 0.1344, 0.4108], ["As", 0.6075, 0.8933, 0.408], ["As", 0.8762, 0.6413, 0.4092], ["In", 0.0055, 0.2528, 0.3623], ["In", 0.2598, 0.01, 0.3634], ["In", 0.9992, 0.7489, 0.3598], ["In", 0.2531, 0.5059, 0.3633], ["In", 0.4921, 0.2394, 0.3621], ["In", 0.7526, 0.0062, 0.3638], ["In", 0.5033, 0.7542, 0.3615], ["In", 0.7512, 0.5039, 0.364], ["As", 0.125, 0.125, 0.317], ["As", 0.375, 0.375, 0.317], ["As", 0.125, 0.625, 0.317], ["As", 0.375, 0.875, 0.317], ["As", 0.625, 0.125, 0.317], ["As", 0.875, 0.375, 0.317], ["As", 0.625, 0.625, 0.317], ["As", 0.875, 0.875, 0.317], ["In", 0.0, 0.0, 0.2717], ["In", 0.25, 0.25, 0.2717], ["In", 0.0, 0.5, 0.2717], ["In", 0.25, 0.75, 0.2717], ["In", 0.5, 0.0, 0.2717], ["In", 0.75, 0.25, 0.2717], ["In", 0.5, 0.5, 0.2717], ["In", 0.75, 0.75, 0.2717], ["As", 0.125, 0.375, 0.2264], ["As", 0.375, 0.125, 0.2264], ["As", 0.125, 0.875, 0.2264], ["As", 0.375, 0.625, 0.2264], ["As", 0.625, 0.375, 0.2264], ["As", 0.875, 0.125, 0.2264], ["As", 0.625, 0.875, 0.2264], ["As", 0.875, 0.625, 0.2264], ["In", 0.0, 0.25, 0.1812], ["In", 0.25, 0.0, 0.1812], ["In", 0.0, 0.75, 0.1812], ["In", 0.25, 0.5, 0.1812], ["In", 0.5, 0.25, 0.1812], ["In", 0.75, 0.0, 0.1812], ["In", 0.5, 0.75, 0.1812], ["In", 0.75, 0.5, 0.1812], ["As", 0.125, 0.125, 0.1359], ["As", 0.375, 0.375, 0.1359], ["As", 0.125, 0.625, 0.1359], ["As", 0.375, 0.875, 0.1359], ["As", 0.625, 0.125, 0.1359], ["As", 0.875, 0.375, 0.1359], ["As", 0.625, 0.625, 0.1359], ["As", 0.875, 0.875, 0.1359], ["In", 0.9927, 0.0072, 0.0913], ["In", 0.2498, 0.2546, 0.092], ["In", 0.9956, 0.5064, 0.0913], ["In", 0.2434, 0.7542, 0.0879], ["In", 0.4913, 0.0089, 0.0907], ["In", 0.7579, 0.2423, 0.0902], ["In", 0.4911, 0.5025, 0.0903], ["In", 0.7406, 0.7598, 0.092], ["As", 0.1174, 0.3725, 0.0481], ["As", 0.3825, 0.1484, 0.0451], ["As", 0.1238, 0.899, 0.0434], ["As", 0.3459, 0.6057, 0.0409], ["As", 0.6324, 0.3784, 0.0498], ["As", 0.8554, 0.1028, 0.04], ["As", 0.5991, 0.8689, 0.0464], ["As", 0.8775, 0.6461, 0.0491], ["In", 0.0129, 0.2188, 0.0088], ["In", 0.2441, 0.0403, 0.0004], ["In", 0.953, 0.8128, 0.0054], ["In", 0.2096, 0.4845, 0.9901], ["In", 0.5146, 0.2751, 0.9977], ["In", 0.7025, 0.9773, 0.9906], ["In", 0.4964, 0.7129, 0.0045], ["In", 0.7302, 0.5308, 0.0113], ["O", 0.4779, 0.0811, 0.8792], ["O", 0.9147, 0.5543, 0.5216], ["O", 0.0354, 0.3377, 0.9075], ["La", 0.0926, 0.7446, 0.7699], ["O", 0.6395, 0.6498, 0.9815], ["O", 0.4002, 0.6874, 0.7542], ["O", 0.3461, 0.4487, 0.4841], ["Ta", 0.4765, 0.5588, 0.7668], ["Ta", 0.9105, 0.0626, 0.7045], ["O", 0.3879, 0.0552, 0.5161], ["O", 0.3828, 0.2622, 0.7603], ["Ta", 0.1336, 0.8801, 0.5332], ["Ta", 0.4579, 0.9792, 0.8302], ["O", 0.0545, 0.5474, 0.7306], ["Ta", 0.9496, 0.3236, 0.8556], ["O", 0.7807, 0.6062, 0.6531], ["O", 0.2121, 0.3992, 0.7183], ["O", 0.9488, 0.6564, 0.8052], ["O", 0.2309, 0.8174, 0.7293], ["O", 0.0208, 0.3914, 0.6597], ["O", 0.9976, 0.3385, 0.5815], ["O", 0.1502, 0.0485, 0.7683], ["Ta", 0.7366, 0.0274, 0.5127], ["Ta", 0.0685, 0.6844, 0.918], ["La", 0.4587, 0.2779, 0.8259], ["O", 0.6899, 0.8521, 0.7889], ["O", 0.4036, 0.5395, 0.8938], ["Ta", 0.2839, 0.1242, 0.7592], ["O", 0.0903, 0.7868, 0.5734], ["La", 0.2703, 0.5781, 0.5312], ["O", 0.1594, 0.0242, 0.4903], ["O", 0.8431, 0.3919, 0.8963], ["O", 0.5707, 0.0372, 0.7993], ["O", 0.0483, 0.1992, 0.8537], ["O", 0.1977, 0.6054, 0.8031], ["La", 0.2049, 0.0339, 0.6567], ["O", 0.5997, 0.932, 0.7161], ["O", 0.9068, 0.2082, 0.6827], ["O", 0.5037, 0.2878, 0.6893], ["O", 0.2426, 0.8029, 0.5069], ["O", 0.2062, 0.2427, 0.5124], ["O", 0.7835, 0.7207, 0.8511], ["O", 0.4952, 0.4195, 0.9649], ["O", 0.3629, 0.0081, 0.9546], ["O", 0.5876, 0.7207, 0.8928], ["Ta", 0.6798, 0.9925, 0.7567], ["O", 0.1435, 0.6182, 0.4749], ["O", 0.8058, 0.2619, 0.8449], ["Ta", 0.116, 0.4819, 0.6869], ["O", 0.4093, 0.4832, 0.8069], ["La", 0.7842, 0.3002, 0.7673], ["O", 0.4264, 0.7652, 0.952], ["O", 0.3543, 0.0019, 0.7352], ["O", 0.7726, 0.9917, 0.5651], ["Ta", 0.374, 0.8408, 0.7364], ["O", 0.3901, 0.0328, 0.627], ["O", 0.8228, 0.5301, 0.9591], ["Ta", 0.0499, 0.1476, 0.7965], ["O", 0.9406, 0.1416, 0.7576], ["O", 0.1835, 0.5924, 0.6579], ["Ta", 0.1338, 0.7162, 0.6236], ["O", 0.3498, 0.1828, 0.5732], ["O", 0.5462, 0.7364, 0.6239], ["O", 0.6723, 0.1716, 0.6505], ["O", 0.1199, 0.5702, 0.5798], ["Ta", 0.8783, 0.7166, 0.6877], ["O", 0.2723, 0.3956, 0.9442], ["O", 0.0699, 0.5349, 0.952], ["O", 0.4164, 0.4669, 0.7251], ["O", 0.8294, 0.0092, 0.6588], ["O", 0.1803, 0.2385, 0.7878], ["O", 0.5895, 0.095, 0.5827], ["Ta", 0.8771, 0.5796, 0.842], ["O", 0.4412, 0.8296, 0.6864], ["O", 0.4153, 0.8708, 0.7936], ["O", 0.8129, 0.4601, 0.8154], ["O", 0.3397, 0.3118, 0.8759], ["La", 0.7526, 0.6889, 0.9276], ["O", 0.8253, 0.9696, 0.7401], ["O", 0.5805, 0.9405, 0.9373], ["La", 0.3291, 0.6657, 0.8451], ["O", 0.7375, 0.6851, 0.4936], ["O", 0.531, 0.3253, 0.6112], ["Ta", 0.7356, 0.0575, 0.6178], ["Ta", 0.3631, 0.3262, 0.7081], ["O", 0.3876, 0.865, 0.8727], ["O", 0.4226, 0.2247, 0.9427], ["O", 0.1817, 0.026, 0.8869], ["Ta", 0.2443, 0.1045, 0.5257], ["Ta", 0.0128, 0.4792, 0.5588], ["Ta", 0.7596, 0.5024, 0.6124], ["O", 0.2032, 0.6664, 0.8976], ["O", 0.8189, 0.6046, 0.7232], ["O", 0.6227, 0.4842, 0.6504], ["O", 0.293, 0.7062, 0.5973], ["La", 0.1933, 0.2182, 0.9086], ["O", 0.6078, 0.4971, 0.4893], ["O", 0.7018, 0.5273, 0.5614], ["O", 0.7762, 0.3552, 0.626], ["Ta", 0.4956, 0.8321, 0.9107], ["O", 0.3164, 0.3366, 0.6504], ["Ta", 0.6347, 0.3173, 0.6593], ["Ta", 0.5985, 0.824, 0.6704], ["Ta", 0.7433, 0.5397, 0.5068], ["Ta", 0.1029, 0.9255, 0.859], ["O", 0.4526, 0.6574, 0.5435], ["Ta", 0.9428, 0.4428, 0.9394], ["O", 0.7577, 0.1724, 0.5002], ["O", 0.0694, 0.7509, 0.9662], ["O", 0.1373, 0.1523, 0.9729], ["O", 0.0071, 0.4718, 0.846], ["O", 0.822, 0.43, 0.474], ["O", 0.3381, 0.4316, 0.5718], ["Ta", 0.6995, 0.3913, 0.8604], ["O", 0.8553, 0.16, 0.6049], ["O", 0.1749, 0.8431, 0.6459], ["O", 0.4471, 0.8909, 0.5661], ["O", 0.0082, 0.883, 0.5037], ["O", 0.8181, 0.8572, 0.9703], ["O", 0.2696, 0.1843, 0.7059], ["O", 0.7122, 0.3781, 0.7048], ["O", 0.9019, 0.5271, 0.5972], ["Ta", 0.685, 0.5493, 0.702], ["O", 0.9789, 0.3083, 0.7975], ["O", 0.0132, 0.0071, 0.825], ["O", 0.9327, 0.6116, 0.8985], ["O", 0.1845, 0.8363, 0.8269], ["O", 0.6319, 0.3478, 0.8118], ["O", 0.7133, 0.5393, 0.8736], ["O", 0.8148, 0.942, 0.4756], ["O", 0.6979, 0.1436, 0.7492], ["O", 0.635, 0.9369, 0.6344], ["O", 0.547, 0.6648, 0.8113], ["O", 0.5852, 0.8945, 0.8556], ["Ta", 0.9622, 0.2516, 0.6295], ["O", 0.5934, 0.997, 0.5011], ["Ta", 0.4143, 0.4064, 0.9171], ["O", 0.0272, 0.8199, 0.8906], ["O", 0.7586, 0.8066, 0.6783], ["O", 0.6002, 0.6755, 0.6984], ["O", 0.9608, 0.7868, 0.724], ["O", 0.0974, 0.4391, 0.5122], ["Ta", 0.4362, 0.7469, 0.5852], ["La", 0.1339, 0.4418, 0.7876], ["O", 0.1887, 0.006, 0.5664], ["O", 0.6226, 0.5199, 0.7536], ["O", 0.3586, 0.0942, 0.8114], ["O", 0.9905, 0.7009, 0.6473], ["Ta", 0.4816, 0.0853, 0.9355], ["O", 0.5994, 0.1228, 0.9735], ["O", 0.084, 0.1669, 0.6296], ["Ta", 0.4502, 0.0445, 0.5784], ["Ta", 0.3828, 0.3186, 0.6011], ["Ta", 0.6465, 0.7668, 0.8313], ["O", 0.9302, 0.3455, 0.9794], ["O", 0.5654, 0.3552, 0.8863], ["O", 0.0448, 0.0112, 0.6944]]}, "structure_after_r2scan": {"lattice_angstrom": [[12.219, 0.0, 0.0], [0.0, 12.219, 0.0], [0.0, 0.0, 33.724]], "sites_fractional": [["In", 0.999, 0.9799, 0.4559], ["In", 0.2108, 0.3488, 0.4686], ["In", 0.9998, 0.5294, 0.4638], ["In", 0.2224, 0.7388, 0.446], ["In", 0.4815, 0.0145, 0.4565], ["In", 0.768, 0.2716, 0.4515], ["In", 0.4829, 0.4754, 0.4494], ["In", 0.7581, 0.7835, 0.4471], ["As", 0.1027, 0.3992, 0.4066], ["As", 0.3554, 0.1455, 0.415], ["As", 0.1207, 0.8796, 0.4028], ["As", 0.3815, 0.632, 0.4088], ["As", 0.6183, 0.3617, 0.4045], ["As", 0.8886, 0.1283, 0.4111], ["As", 0.6085, 0.888, 0.4074], ["As", 0.8771, 0.6371, 0.4089], ["In", 0.0045, 0.2514, 0.3624], ["In", 0.2592, 0.0092, 0.3637], ["In", 0.999, 0.7481, 0.3602], ["In", 0.2526, 0.5044, 0.3638], ["In", 0.4897, 0.2369, 0.3622], ["In", 0.7524, 0.0051, 0.3643], ["In", 0.5015, 0.7516, 0.3612], ["In", 0.7497, 0.5015, 0.3646], ["As", 0.125, 0.125, 0.317], ["As", 0.375, 0.375, 0.317], ["As", 0.125, 0.625, 0.317], ["As", 0.375, 0.875, 0.317], ["As", 0.625, 0.125, 0.317], ["As", 0.875, 0.375, 0.317], ["As", 0.625, 0.625, 0.317], ["As", 0.875, 0.875, 0.317], ["In", 0.0, 0.0, 0.2717], ["In", 0.25, 0.25, 0.2717], ["In", 0.0, 0.5, 0.2717], ["In", 0.25, 0.75, 0.2717], ["In", 0.5, 0.0, 0.2717], ["In", 0.75, 0.25, 0.2717], ["In", 0.5, 0.5, 0.2717], ["In", 0.75, 0.75, 0.2717], ["As", 0.125, 0.375, 0.2264], ["As", 0.375, 0.125, 0.2264], ["As", 0.125, 0.875, 0.2264], ["As", 0.375, 0.625, 0.2264], ["As", 0.625, 0.375, 0.2264], ["As", 0.875, 0.125, 0.2264], ["As", 0.625, 0.875, 0.2264], ["As", 0.875, 0.625, 0.2264], ["In", 0.0, 0.25, 0.1812], ["In", 0.25, 0.0, 0.1812], ["In", 0.0, 0.75, 0.1812], ["In", 0.25, 0.5, 0.1812], ["In", 0.5, 0.25, 0.1812], ["In", 0.75, 0.0, 0.1812], ["In", 0.5, 0.75, 0.1812], ["In", 0.75, 0.5, 0.1812], ["As", 0.125, 0.125, 0.1359], ["As", 0.375, 0.375, 0.1359], ["As", 0.125, 0.625, 0.1359], ["As", 0.375, 0.875, 0.1359], ["As", 0.625, 0.125, 0.1359], ["As", 0.875, 0.375, 0.1359], ["As", 0.625, 0.625, 0.1359], ["As", 0.875, 0.875, 0.1359], ["In", 0.9983, 0.001, 0.0906], ["In", 0.2553, 0.249, 0.0915], ["In", 0.0007, 0.5007, 0.0909], ["In", 0.2481, 0.7486, 0.0873], ["In", 0.4968, 0.0032, 0.0899], ["In", 0.7627, 0.2372, 0.0899], ["In", 0.4953, 0.4979, 0.0897], ["In", 0.7456, 0.7547, 0.091], ["As", 0.1231, 0.3663, 0.0475], ["As", 0.3885, 0.1423, 0.0443], ["As", 0.1288, 0.8906, 0.0424], ["As", 0.3502, 0.5983, 0.04], ["As", 0.6353, 0.3708, 0.0495], ["As", 0.8595, 0.095, 0.0397], ["As", 0.6052, 0.8631, 0.0451], ["As", 0.8825, 0.639, 0.0484], ["In", 0.0215, 0.2076, 0.0094], ["In", 0.252, 0.0301, 0.9999], ["In", 0.9599, 0.8021, 0.0037], ["In", 0.2185, 0.4726, 0.9886], ["In", 0.5248, 0.2621, 0.996], ["In", 0.7098, 0.9657, 0.9879], ["In", 0.504, 0.7046, 0.0039], ["In", 0.7373, 0.52, 0.0108], ["O", 0.4845, 0.0626, 0.878], ["O", 0.9181, 0.5431, 0.5209], ["O", 0.0426, 0.3201, 0.9073], ["La", 0.1017, 0.7312, 0.7693], ["O", 0.6471, 0.6397, 0.9814], ["O", 0.4128, 0.6701, 0.7523], ["O", 0.3465, 0.4396, 0.4823], ["Ta", 0.4878, 0.5411, 0.765], ["Ta", 0.9195, 0.0464, 0.7031], ["O", 0.3935, 0.0444, 0.5145], ["O", 0.3927, 0.2451, 0.7581], ["Ta", 0.1397, 0.87, 0.5331], ["Ta", 0.4701, 0.9621, 0.8281], ["O", 0.0623, 0.528, 0.7283], ["Ta", 0.9596, 0.3071, 0.855], ["O", 0.7953, 0.5828, 0.6537], ["O", 0.2219, 0.3828, 0.7161], ["O", 0.9602, 0.6353, 0.8041], ["O", 0.2423, 0.7962, 0.7284], ["O", 0.0297, 0.376, 0.6575], ["O", 0.001, 0.3255, 0.5788], ["O", 0.1601, 0.0327, 0.7666], ["Ta", 0.7386, 0.0163, 0.5123], ["Ta", 0.077, 0.6691, 0.9175], ["La", 0.4668, 0.2617, 0.8241], ["O", 0.7013, 0.8337, 0.788], ["O", 0.4137, 0.5232, 0.892], ["Ta", 0.2942, 0.1067, 0.7571], ["O", 0.0999, 0.7738, 0.5729], ["La", 0.2748, 0.5684, 0.5305], ["O", 0.1654, 0.0144, 0.4901], ["O", 0.8525, 0.3757, 0.8956], ["O", 0.5845, 0.0207, 0.7982], ["O", 0.0588, 0.1832, 0.8526], ["O", 0.2058, 0.5891, 0.8012], ["La", 0.2126, 0.0219, 0.6534], ["O", 0.6081, 0.9094, 0.7154], ["O", 0.9156, 0.1913, 0.6805], ["O", 0.5138, 0.2695, 0.6875], ["O", 0.2491, 0.7944, 0.5067], ["O", 0.2089, 0.2325, 0.5117], ["O", 0.7944, 0.7031, 0.8497], ["O", 0.5071, 0.4053, 0.9628], ["O", 0.3717, 0.9959, 0.9548], ["O", 0.5984, 0.7054, 0.8913], ["Ta", 0.6907, 0.9716, 0.7551], ["O", 0.1454, 0.6147, 0.4741], ["O", 0.8148, 0.2443, 0.8448], ["Ta", 0.1263, 0.4656, 0.6845], ["O", 0.4189, 0.4656, 0.8049], ["La", 0.7936, 0.2802, 0.766], ["O", 0.4375, 0.7518, 0.9501], ["O", 0.3615, 0.9837, 0.7326], ["O", 0.7807, 0.9744, 0.5637], ["Ta", 0.385, 0.823, 0.7341], ["O", 0.4002, 0.0247, 0.6254], ["O", 0.8299, 0.5141, 0.9585], ["Ta", 0.0605, 0.1315, 0.7952], ["O", 0.9509, 0.1239, 0.7561], ["O", 0.1957, 0.5783, 0.6569], ["Ta", 0.145, 0.7016, 0.6228], ["O", 0.359, 0.173, 0.5713], ["O", 0.5592, 0.7181, 0.6213], ["O", 0.6813, 0.1537, 0.6483], ["O", 0.1264, 0.5564, 0.5793], ["Ta", 0.8883, 0.6991, 0.6866], ["O", 0.2824, 0.3819, 0.9435], ["O", 0.0779, 0.5185, 0.9509], ["O", 0.4271, 0.4493, 0.7232], ["O", 0.8407, 0.9914, 0.6569], ["O", 0.1907, 0.2225, 0.7863], ["O", 0.5994, 0.0784, 0.5795], ["Ta", 0.8863, 0.5617, 0.8412], ["O", 0.4508, 0.8104, 0.6835], ["O", 0.4286, 0.8552, 0.7908], ["O", 0.8245, 0.4403, 0.8146], ["O", 0.348, 0.2961, 0.8748], ["La", 0.7608, 0.6717, 0.9265], ["O", 0.8359, 0.9491, 0.7382], ["O", 0.5895, 0.9277, 0.936], ["La", 0.3373, 0.6485, 0.8436], ["O", 0.7425, 0.6749, 0.493], ["O", 0.5432, 0.31, 0.6094], ["Ta", 0.7464, 0.0392, 0.6163], ["Ta", 0.3725, 0.3096, 0.7061], ["O", 0.3978, 0.8467, 0.8703], ["O", 0.4312, 0.211, 0.9411], ["O", 0.192, 0.0098, 0.8868], ["Ta", 0.2502, 0.0955, 0.5252], ["Ta", 0.0176, 0.4675, 0.5577], ["Ta", 0.7671, 0.4849, 0.6111], ["O", 0.2116, 0.6512, 0.897], ["O", 0.8268, 0.5916, 0.7235], ["O", 0.6328, 0.4672, 0.6496], ["O", 0.3033, 0.6919, 0.5963], ["La", 0.202, 0.2024, 0.908], ["O", 0.6101, 0.4885, 0.4883], ["O", 0.7078, 0.5101, 0.5604], ["O", 0.7868, 0.3377, 0.624], ["Ta", 0.5061, 0.8182, 0.9086], ["O", 0.3281, 0.3233, 0.6482], ["Ta", 0.6441, 0.2991, 0.6578], ["Ta", 0.6079, 0.8047, 0.6682], ["Ta", 0.7462, 0.529, 0.5058], ["Ta", 0.113, 0.9096, 0.8588], ["O", 0.4585, 0.6482, 0.5404], ["Ta", 0.9506, 0.4264, 0.9389], ["O", 0.7569, 0.1613, 0.4996], ["O", 0.077, 0.735, 0.966], ["O", 0.1446, 0.1414, 0.9728], ["O", 0.0175, 0.4536, 0.8457], ["O", 0.823, 0.421, 0.4725], ["O", 0.3519, 0.4234, 0.5702], ["Ta", 0.7095, 0.3727, 0.8589], ["O", 0.8645, 0.1432, 0.6028], ["O", 0.186, 0.8291, 0.6449], ["O", 0.4529, 0.8782, 0.5655], ["O", 0.014, 0.8725, 0.5037], ["O", 0.8251, 0.8452, 0.9686], ["O", 0.2795, 0.1674, 0.7036], ["O", 0.7231, 0.359, 0.7033], ["O", 0.9087, 0.515, 0.5961], ["Ta", 0.6962, 0.5313, 0.7012], ["O", 0.9879, 0.2904, 0.7965], ["O", 0.025, 0.9915, 0.8242], ["O", 0.9424, 0.5951, 0.8974], ["O", 0.1939, 0.8208, 0.8262], ["O", 0.6409, 0.3285, 0.8103], ["O", 0.724, 0.5212, 0.8721], ["O", 0.8191, 0.9345, 0.4746], ["O", 0.7111, 0.1228, 0.7464], ["O", 0.6443, 0.9202, 0.6334], ["O", 0.5591, 0.6464, 0.8096], ["O", 0.5959, 0.8782, 0.8545], ["Ta", 0.9686, 0.238, 0.6273], ["O", 0.5982, 0.9794, 0.4991], ["Ta", 0.4236, 0.3906, 0.9156], ["O", 0.0354, 0.8048, 0.89], ["O", 0.7685, 0.7877, 0.676], ["O", 0.6097, 0.6564, 0.6973], ["O", 0.971, 0.7704, 0.7225], ["O", 0.1022, 0.432, 0.5104], ["Ta", 0.4462, 0.7329, 0.5836], ["La", 0.1403, 0.4261, 0.785], ["O", 0.1974, 0.9947, 0.5661], ["O", 0.6335, 0.4991, 0.7526], ["O", 0.3709, 0.0764, 0.8087], ["O", 0.0017, 0.6847, 0.6462], ["Ta", 0.4894, 0.071, 0.9342], ["O", 0.6079, 0.1122, 0.972], ["O", 0.0917, 0.1552, 0.6263], ["Ta", 0.4581, 0.0325, 0.5764], ["Ta", 0.3949, 0.3085, 0.5989], ["Ta", 0.6565, 0.7485, 0.8303], ["O", 0.9366, 0.3301, 0.9791], ["O", 0.575, 0.338, 0.8849], ["O", 0.0541, 0.9969, 0.6926]]}, "definitions": "The barrier for holes is the channel's valence edge less the insulator's, and that for electrons is the insulator's conduction edge less the channel's. By our own rule, the glass's valence edge passes over one filled level for every 20 anions, which in oxides usually puts it 0.2 to 0.7 eV under the highest, and with nitrogen can put it further. Its conduction edge passes over up to as many empty levels that are spread over fewer than ten atoms.", "run_times": ["r²SCAN and HSE06 on the channel's crystal in our DFT code (8 atoms): 52 s on 16 vCPUs (AMD EPYC).", "melt, quench and vibrations of the glass with PET-MAD, 6 runs (99 atoms): 1,501 to 2,446 s each on 4 vCPUs (AMD EPYC).", "r²SCAN relaxation of the glass in our DFT code, 6 runs (99 atoms): 170 to 598 s each on 16 vCPUs (AMD EPYC, Intel Xeon).", "levels of the glass in our DFT code, once with HSE06 and twice with dielectric-dependent PBE0, 6 runs (99 atoms): 294 to 474 s each on 16 vCPUs (AMD EPYC, Intel Xeon).", "melt and quench of the insulator on the channel with PET-MAD, 10 runs (245 atoms): 553 to 1,244 s each on 16 vCPUs (AMD EPYC, Intel Xeon).", "r²SCAN relaxation of the stack in our DFT code, 10 runs (245 atoms): 449 to 1,393 s each on 16 vCPUs (AMD EPYC, Intel Xeon)."]}